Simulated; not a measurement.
{"series": "surface segregation, as the crystal changes (dopant: O; its sublattice: anion sites; face: (0001)-2×2 with metal adatoms; cover: none)", "what_changes": "the crystal", "about": "These values are gathered from the members' own records, and the series may have further members that aren't given here. A pair of members is compared in the methods that have both. The methods disagree on it if two put it in opposite orders, each by more than any stated margin, and it's otherwise too close to tell if one is within that margin. Signs are counted likewise. A percentage is null where the mean size is within the margin. Agreement between methods doesn't show that they're right.", "quantities": [{"quantity": "the segregation energy from a deep layer to the lowest site in the outermost layer of the atoms that it replaces, with any cover left in place, in eV", "methods_and_checks": ["Plane-wave PAW DFT on slabs in the DFT code, with no zero-point terms. The structures were relaxed with r²SCAN+rVV10, and any other method is a single point on those. This sort of step missed our check against measurements. Against 6 measured segregation enthalpies on Si(001) and Ge(001), r²SCAN+rVV10 was off by 0.29 eV on average (53% of their mean size), and too low in 4. On the same structures the error was 0.30 eV (53%) in HSE06-D3(BJ), 0.26 eV (47%) in rev-vdW-DF2, 0.28 eV (51%) in RPBE. Of 9 differences over 0.3 eV between those cases, r²SCAN+rVV10 had the right sign in 8, and was off by 0.39 eV (72%) on average. The references are all one laboratory's, from growth that may not have reached equilibrium, and no compound was checked. RPBE has no dispersion term, so can put a state that dispersion binds, as it does a large adsorbed molecule, far too high. The methods' agreement is therefore also counted without it. "], "members": [{"member": "GaN", "note": "Its own record lists a doubt.", "r²SCAN+rVV10": -1.53, "HSE06-D3(BJ)": -1.75, "rev-vdW-DF2": -1.25, "RPBE": -1.29}, {"member": "InN", "note": "Its own record lists a doubt.", "r²SCAN+rVV10": -0.83, "HSE06-D3(BJ)": -0.97, "rev-vdW-DF2": -0.7, "RPBE": -0.63}], "agreement": {"margin": 0.03, "all methods but RPBE": {"on_each_member's_sign": {"agree": 2, "disagree": 0}, "on_each_pair's_order": {"agree": 1, "disagree": 0}}, "all methods": {"on_each_member's_sign": {"agree": 2, "disagree": 0}, "on_each_pair's_order": {"agree": 1, "disagree": 0}}, "HSE06-D3(BJ) against r²SCAN+rVV10": {"on_each_member's_sign": {"agree": 2, "disagree": 0}, "on_each_pair's_order": {"agree": 1, "disagree": 0}, "mean_difference": -0.18, "mean_absolute_difference_as_percent_of_the_mean_size": 15.3, "mean_absolute_difference_in_changes_between_members_as_percent_of_their_mean_size": 11.4}, "rev-vdW-DF2 against r²SCAN+rVV10": {"on_each_member's_sign": {"agree": 2, "disagree": 0}, "on_each_pair's_order": {"agree": 1, "disagree": 0}, "mean_difference": 0.205, "mean_absolute_difference_as_percent_of_the_mean_size": 17.4, "mean_absolute_difference_in_changes_between_members_as_percent_of_their_mean_size": 21.4}, "RPBE against r²SCAN+rVV10": {"on_each_member's_sign": {"agree": 2, "disagree": 0}, "on_each_pair's_order": {"agree": 1, "disagree": 0}, "mean_difference": 0.22, "mean_absolute_difference_as_percent_of_the_mean_size": 18.6, "mean_absolute_difference_in_changes_between_members_as_percent_of_their_mean_size": 5.7}}}, {"quantity": "the segregation energy from a deep layer to the lowest site in the second outermost layer of the atoms that it replaces, with any cover left in place, in eV", "methods_and_checks": ["Plane-wave PAW DFT on slabs in the DFT code, with no zero-point terms. The structures were relaxed with r²SCAN+rVV10, and any other method is a single point on those. This sort of step missed our check against measurements. Against 6 measured segregation enthalpies on Si(001) and Ge(001), r²SCAN+rVV10 was off by 0.29 eV on average (53% of their mean size), and too low in 4. On the same structures the error was 0.30 eV (53%) in HSE06-D3(BJ), 0.26 eV (47%) in rev-vdW-DF2, 0.28 eV (51%) in RPBE. Of 9 differences over 0.3 eV between those cases, r²SCAN+rVV10 had the right sign in 8, and was off by 0.39 eV (72%) on average. The references are all one laboratory's, from growth that may not have reached equilibrium, and no compound was checked. RPBE has no dispersion term, so can put a state that dispersion binds, as it does a large adsorbed molecule, far too high. The methods' agreement is therefore also counted without it. "], "members": [{"member": "GaN", "note": "Its own record lists a doubt.", "r²SCAN+rVV10": -0.26, "HSE06-D3(BJ)": -0.31, "rev-vdW-DF2": -0.23, "RPBE": -0.21}, {"member": "InN", "note": "Its own record lists a doubt.", "r²SCAN+rVV10": -0.14, "HSE06-D3(BJ)": -0.19, "rev-vdW-DF2": -0.1, "RPBE": -0.07}], "agreement": {"margin": 0.03, "all methods but RPBE": {"on_each_member's_sign": {"agree": 2, "disagree": 0}, "on_each_pair's_order": {"agree": 1, "disagree": 0}}, "all methods": {"on_each_member's_sign": {"agree": 2, "disagree": 0}, "on_each_pair's_order": {"agree": 1, "disagree": 0}}, "HSE06-D3(BJ) against r²SCAN+rVV10": {"on_each_member's_sign": {"agree": 2, "disagree": 0}, "on_each_pair's_order": {"agree": 1, "disagree": 0}, "mean_difference": -0.05, "mean_absolute_difference_as_percent_of_the_mean_size": 25.0, "mean_absolute_difference_in_changes_between_members_as_percent_of_their_mean_size": 0.0}, "rev-vdW-DF2 against r²SCAN+rVV10": {"on_each_member's_sign": {"agree": 2, "disagree": 0}, "on_each_pair's_order": {"agree": 1, "disagree": 0}, "mean_difference": 0.035, "mean_absolute_difference_as_percent_of_the_mean_size": 17.5, "mean_absolute_difference_in_changes_between_members_as_percent_of_their_mean_size": 8.3}, "RPBE against r²SCAN+rVV10": {"on_each_member's_sign": {"agree": 2, "disagree": 0}, "on_each_pair's_order": {"agree": 1, "disagree": 0}, "mean_difference": 0.06, "mean_absolute_difference_as_percent_of_the_mean_size": 30.0, "mean_absolute_difference_in_changes_between_members_as_percent_of_their_mean_size": 16.7}}}]}